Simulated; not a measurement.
{"title": "A matched pair for the selective deposition of Mo: MoO₂(acac)₂, with no inhibitor, on Mo(110) and on Al₂O₃", "precursor": "MoO₂(acac)₂ [bis(acetylacetonato)dioxomolybdenum]", "co-reactant": "H₂ [hydrogen]", "series": ["Selective deposition: each precursor, with no inhibitor, on two surfaces. The first is bare Mo(110), and the second is amorphous Al₂O₃ with 7.2 OH per nm²", "Selective deposition: MoO₂(acac)₂ [bis(acetylacetonato)dioxomolybdenum], with no inhibitor, on two surfaces. The first is bare Mo(110), and the second is each member in turn"], "method": "Plane-wave PAW DFT, on periodic slabs. Learned potentials quenched any glass and proposed the poses and paths, and r²SCAN+rVV10 refined the lowest, so it gives the structures, bond lengths and charges. The other functionals' energies are single points on those structures, with hybrids only where the slab has a gap. A lower pose or path may exist, and only a few sorts of first reaction were searched.", "known_errors": "Such calculations failed our test of whether they predict a measured selectivity. A kinetic rule, which we fixed beforehand, turned their energies into a call of growth on one surface, on the other, or with no selectivity. It was right for 22 of 50 published cases (44%), where always saying “no selectivity” is right for 25. Of the 25 selective cases it got 6 and had 3 backwards, and it called 9 of the other 25 selective. Where all the functionals agreed it was right for 19 of 38. On 24 further cases it got 11, as does that same guess. This tests the slabs, the energies and that rule together, and says nothing of any one energy's accuracy. The simpler comparisons of rates that are given here weren't tested themselves, and neither they nor the methods' agreement should be read as a forecast of whether or where a film grows. Each surface is one small, ideal patch, which is taken to stay as it is. A rate is that of the most reactive site that was found, however scarce, so a face with few such sites can seem as reactive as one with many. Steps, grain boundaries, dirt, later reactions, the precursor's decomposition in the gas and the growth of nuclei are left out, so a ratio of first steps' rates isn't a film's selectivity. This method's transition states missed our check against measurements: r²SCAN+rVV10 put 18 of 19, mostly of small molecules on silicon and metals, lower against the gas than experiments do, and was off by 0.38 eV on average (76% of their mean size, or 3.7 decades in a rate at 250 °C), and rev-vdW-DF2 by 0.30 eV (59%). A second check judged r²SCAN+rVV10's mean errors by pass marks that we fixed beforehand. Its measurements are mostly of small molecules, and its desorptions mostly of weakly bound ones, near 200 K. The 55 free-energy barriers to desorption from metals were 22% off, mostly too high, which passes, but is no better than guessing one value for all (rev-vdW-DF2 was 30% off, mostly too low, and misses). Without Au and Ag r²SCAN+rVV10's error is 32%, which would miss. The 31 on bare oxides and graphite were 18% off, which passes (rev-vdW-DF2 was 29% off, and misses). The 20 prefactors of desorption were 1.5 decades off, mostly too high, which only just passes, but is no better than guessing one value for all. The 16 free-energy barriers to a first reaction on metals were 26% off, mostly too low, which misses (rev-vdW-DF2 was 26% off, mostly too low, and misses). The 14 free-energy barriers to a layer's decomposition on metals were 51% off, mostly too high, which misses, and is no better than guessing one value for all (rev-vdW-DF2 was 50% off, and misses). The worst was four times too high, in a perfect layer that left its fragments no free site, and 3 more layers gave no value. The 10 chances that a precursor reacts at a collision were 4.2 decades off, too high in 8, which misses, and is no better than guessing one value for all (rev-vdW-DF2 was 4.0 decades off, too high in 8, and misses). About half of those references are our estimates from the dose that saturates a face, whereas the calculation is for its best site. The 12 chances that H₂ or CH₄ reacts at a collision with a metal were 1.6 decades off, too high in 12, which passes (rev-vdW-DF2 was 1.0 decades off, too high in 10, and passes). The 43 full layers' densities were 27% off, which misses. On metals the outcome was right for 42 of 43 molecules that react on heating, and 18 of 27 that leave whole, which misses. Another 5 of its slowest cases hadn't ended. No rate was checked for a precursor of Mo, Ru or Hf, on a native oxide, or for any precursor on a layer. The Al₂O₃ slab isn't in its lowest form. The values here count from the slab as it was prepared, unless they say otherwise.", "definitions": "Energies are electronic ones, in eV, with no zero-point term. A binding energy, a top and a reaction energy count from the surface and the molecule apart, and are negative where they lie lower. A reaction's top is its highest saddle, or what stands in for one, and its products may lie higher still. Its barrier is that top above the whole molecule's bound state, as it's given. No barrier was searched between that state and the gas or a path's start, so the desorption barrier is taken as the binding's size. A reaction's values are those of the site where its path was followed, and its product may lie lower at another. A table of the fastest reaction's rates takes each method's own fastest at each temperature. A star marks what is bound to the surface, and ·H a molecule or ligand that has taken up a hydrogen.", "rates": {"about": "Rates are by transition-state theory, from each named method's energies on r²SCAN+rVV10's structures, with a value for each temperature. The spread is the range of the methods' logarithms. rev-vdW-DF2 and optB88-vdW are close kin, so their agreement shows little. Gases are ideal, with their translation, rigid rotation, symmetry number and spin. Calculated vibrations are r²SCAN+rVV10's harmonic ones, of the whole molecule and of the surface's light atoms that it engages. A small imaginary one counts as real, and any under 50 cm⁻¹ is raised to that. Estimated vibrations come from a rule of ours, which turns a gas's rigid motions into soft vibrations and is fitted to calculated ones, so their prefactors are only typical ones. On 919 calculated states, most of them outside that fit, it misses the free energy's thermal part by 12% on average (about 13-fold in a rate at 280 °C), and by far more with bulky ligands, so it's shifted to match a like calculated state where there is one. Where H₂ meets a precursor's fragment, the estimate for a top or an added product is instead the median of the like calculated ones, which misses those by 7% on average. Every site is taken to cover 0.2 nm², to match the calculated one, to ignore its neighbours and to trap each molecule that strikes it while it's empty. Desorption follows from that by detailed balance. “At once” marks a constant over kT/h, about 10¹³ s⁻¹, where this theory fails and no spread is given. A reaction's rate is how fast an unreacted site is converted for good, if that were its only reaction. A product can fall back until its by-product leaves, or until a further step uses it up, which is assumed to take a second. Only the time that a site spends unreacted is counted, so a rate can exceed that step's. An H atom that splits off an arriving molecule on a metal is assumed not to return. The rate includes the wait for a molecule, so it can't exceed the collisions, and methods that all reach that limit may still differ on the barrier. Tunnelling, other conformers and a weakly bound molecule's free gliding are left out, so the spread isn't the whole error. These are single steps on an ideal face, and not rates of growth.", "celsius": [150, 250, 350], "pressures_Pa": {"precursor": 10, "co-reactant": 100}}, "surfaces": {"Mo(110)": {"is": "bare Mo(110)", "work_function_eV": {"r²SCAN+rVV10": 4.75}}, "Al₂O₃": {"is": "amorphous Al₂O₃ with 7.2 OH per nm²", "note": "This is one patch of 1.1 nm² of one glass, whose sites differ from each other and from other patches'.", "slab's_band_edges_from_the_vacuum_eV": {"r²SCAN+rVV10": {"highest_filled": -6.72, "lowest_empty": -2.13}, "HSE06-D3(BJ)": {"highest_filled": -7.6, "lowest_empty": -1.92}}}}, "precursor_on_the_clean_surfaces": {"Mo(110)": {"cell": "1.54 nm², 88 atoms before the gas, 3×3 k-points and 540 eV", "doubts": ["Some of these results are doubtful; see the notes after them."], "whole_molecule": {"held_by": "3 bonds between its Mo and the face's Mo, 7 bonds between its O and the face's Mo and 4 bonds between its C and the face's Mo", "shortest_distances_Å": {"its Mo to the face's Mo": 2.65, "its O to the face's Mo": 2.0, "its C to the face's Mo": 2.25}, "its_most_stretched_bond": "Mo–O, by 22%", "bader_charge_of_the_bound_molecule_e": -2.66, "binding_energy_eV": {"r²SCAN+rVV10": -6.31, "rev-vdW-DF2": -5.73, "optB88-vdW": -5.69, "spread": "0.62 eV (10%)"}, "vibrations": "calculated", "desorption": {"log10_prefactor_per_second_at_250_C": 22.5, "log10_rate_constant_per_second": {"r²SCAN+rVV10": [-52.9, -38.5, -28.7], "rev-vdW-DF2": [-46.1, -32.9, -24.1], "optB88-vdW": [-45.5, -32.5, -23.7], "spread": [7.4, 6.0, 5.0]}}}, "fastest_reaction_by_r²SCAN+rVV10_at_250_C": {"equation": "MoO₂(acac)₂ → C₁₀H₁₃MoO₆* + H*, by C–H scission", "doubts": ["Some of these results are doubtful; see the notes after them."], "sort": "scission of one of its C–H bonds", "lengths_at_its_top_Å": {"C–H, parting": 1.47}, "bader_charge_of_the_gas's_atoms_at_its_end_e": -3.12, "barrier_eV": "Its top lies below the bound state that is given.", "reaction_energy_eV": {"r²SCAN+rVV10": -7.45, "rev-vdW-DF2": -6.67, "optB88-vdW": -6.62, "spread": "0.83 eV (11%)"}, "vibrations": "calculated", "notes_on_the_results": {"doubts": ["Its reaction energy is that of a lower form of the product, to which no way was calculated."]}}, "log10_rate_of_the_fastest_reaction_per_site_per_second": {"r²SCAN+rVV10": [4.2, 4.1, 4.1], "rev-vdW-DF2": [4.2, 4.1, 4.1], "optB88-vdW": [4.2, 4.1, 4.1], "spread": [0.0, 0.0, 0.0]}, "other_reactions": [{"equation": "MoO₂(acac)₂ → MoO(acac)₂* + O*", "doubts": ["Some of these results are doubtful; see the notes after them."], "r²SCAN+rVV10": {"reaction_energy_eV": -7.48}, "notes_on_the_results": {"doubts": ["Another proposed path, which might be lower, came to nothing in DFT.", "Its top has no imaginary vibration among the atoms that were moved, so it's very flat, or needs more of the face to move.", "One of its bonds parts where no saddle was located, so its saddle is that of another stage.", "In its product's settled form a further bond (Mo–O) is 33% longer than in the gas, and so has all but parted.", "Its reaction energy is that of a lower form of the product, to which no way was calculated."]}}], "notes_on_the_results": {"doubts": ["The bound molecule has a bond far longer than in the gas (Mo–O, by 22%), so it's only loosely called whole.", "One of its paths starts from a minimum at about -6.7 eV in r²SCAN+rVV10, which lies below the bound molecule but wasn't counted as whole. A molecule that settles there is held more firmly, and may face higher barriers, than is given."]}}, "Al₂O₃": {"cell": "2.22 nm², 222 atoms before the gas, 1×1 k-points and 540 eV", "doubts": ["Some of these results are doubtful; see the notes after them."], "whole_molecule": {"held_by": "1 bond between its O and the face's Al and 1 hydrogen bond between its O and the face's H", "shortest_distances_Å": {"its O to the face's Al": 1.89, "its O to the face's H": 2.28}, "its_most_stretched_bond": "Mo–O, by 3%", "bader_charge_of_the_bound_molecule_e": -0.01, "binding_energy_eV": {"r²SCAN+rVV10": -2.11, "rev-vdW-DF2": -1.88, "optB88-vdW": -2.26, "HSE06-D3(BJ)": -2.2, "ωB97M-V": -2.09, "spread": "0.38 eV (18%)"}, "vibrations": "calculated", "desorption": {"log10_prefactor_per_second_at_250_C": 20.7, "log10_rate_constant_per_second": {"r²SCAN+rVV10": [-3.1, 1.5, 4.6], "rev-vdW-DF2": [-0.3, 3.7, 6.4], "optB88-vdW": [-4.9, 0.0, 3.3], "HSE06-D3(BJ)": [-4.1, 0.6, 3.8], "ωB97M-V": [-2.9, 1.6, 4.7], "spread": [4.6, 3.7, 3.1]}}}, "fastest_reaction_by_r²SCAN+rVV10_at_250_C": {"equation": "O–H* + MoO₂(acac)₂ → O–MoO₂(acac)* + Hacac", "doubts": ["Its top is the highest structure on the lowest way through all that DFT's search calculated, and may be no true saddle.", "Some of these results are doubtful; see the notes after them."], "sort": "exchange of its acac with the face's O–H", "lengths_at_its_top_Å": {"O–H, parting": 0.98, "H–O, forming": 1.65, "Mo–O, forming": 2.08}, "barrier_eV": {"r²SCAN+rVV10": 1.22, "rev-vdW-DF2": 1.16, "optB88-vdW": 1.23, "HSE06-D3(BJ)": 1.25, "ωB97M-V": 1.31, "spread": "0.15 eV (12%)"}, "the_same_with_the_product_settled_to_a_lower_form_which_the_rates_do_not_use_eV": {"r²SCAN+rVV10": -0.96, "rev-vdW-DF2": -0.89, "optB88-vdW": -1.06, "HSE06-D3(BJ)": -1.16, "ωB97M-V": -0.93, "spread": "0.27 eV (28%)"}, "vibrations": "calculated", "log10_prefactor_per_second_at_250_C": 12.7, "notes_on_the_results": {"doubts": ["An approximate top stands in for its transition state, so its rate is rough."]}}, "log10_rate_of_the_fastest_reaction_per_site_per_second": {"r²SCAN+rVV10": [-1.5, 1.2, 2.5], "rev-vdW-DF2": [-0.8, 1.7, 1.2], "optB88-vdW": [-1.6, 1.1, 2.9], "HSE06-D3(BJ)": [-1.7, 1.0, 2.7], "ωB97M-V": [-2.6, 0.4, 1.6], "spread": [1.8, 1.3, 1.7]}, "other_reactions": [{"equation": "O–H* + MoO₂(acac)₂ → O–MoO(OH)(acac)₂*", "doubts": ["Some of these results are doubtful; see the notes after them."], "r²SCAN+rVV10": {"reaction_energy_eV": -1.29}, "notes_on_the_results": {"doubts": ["Its top is a constrained structure, and no saddle.", "At 250 °C its product mostly falls back."]}}, {"equation": "MoO₂(acac)₂ → MoO₂(acac)* + acac* (one of its paths)", "doubts": ["Some of these results are doubtful; see the notes after them."], "r²SCAN+rVV10": {"reaction_energy_eV": -0.62}, "notes_on_the_results": {"doubts": ["It rises to its products, with no saddle.", "At 250 °C its product mostly falls back.", "Another proposed path, which might be lower, came to nothing in DFT."]}}, {"equation": "MoO₂(acac)₂ → MoO₂(acac)* + acac* (one of its paths)", "r²SCAN+rVV10": {"reaction_energy_eV": -1.23}, "notes_on_the_results": {"doubts": ["No path was found."]}}], "notes_on_the_results": {"doubts": ["One of the face's protons moved to, or well towards, another atom under the bound molecule. The binding includes that, and no barrier to it was searched for.", "D3's coefficients for Mo switch near these structures, by a step of about 0.12 eV for each such atom, so HSE06-D3(BJ)'s values are less sure."]}}}, "co_reactant_on_the_clean_surface": {"Mo(110)": {"cell": "1.12 nm², 64 atoms before the gas, 3×3 k-points and 510 eV", "whole_molecule": {"held_by": "2 bonds between its H and the face's Mo", "shortest_distances_Å": {"its H to the face's Mo": 1.88}, "its_most_stretched_bond": "H–H, by 17%", "bader_charge_of_the_bound_molecule_e": -0.17, "binding_energy_eV": {"r²SCAN+rVV10": -0.5, "rev-vdW-DF2": -0.4, "optB88-vdW": -0.35, "spread": "0.15 eV (30%)"}, "vibrations": "calculated", "desorption": {"log10_prefactor_per_second_at_250_C": 14.5, "log10_rate_constant_per_second": {"r²SCAN+rVV10": [9.2, 10.2, 10.9], "rev-vdW-DF2": [10.3, 11.1, 11.7], "optB88-vdW": [10.9, 11.6, 12.1], "spread": [1.7, 1.4, 1.2]}}}, "fastest_reaction_by_r²SCAN+rVV10_at_250_C": {"equation": "H₂ → H* + H*", "sort": "scission of its H–H bond", "lengths_at_its_top_Å": {"H–H, parting": 1.06}, "bader_charge_of_the_gas's_atoms_at_its_end_e": -0.98, "barrier_eV": {"r²SCAN+rVV10": 0.05, "rev-vdW-DF2": 0.07, "optB88-vdW": 0.08, "spread": "0.03 eV"}, "top_eV": {"r²SCAN+rVV10": -0.45, "rev-vdW-DF2": -0.34, "optB88-vdW": -0.27, "spread": "0.18 eV (40%)"}, "reaction_energy_eV": {"r²SCAN+rVV10": -1.62, "rev-vdW-DF2": -1.41, "optB88-vdW": -1.33, "spread": "0.29 eV (18%)"}, "vibrations": "calculated"}, "log10_rate_of_the_fastest_reaction_per_site_per_second": {"r²SCAN+rVV10": [6.3, 6.2, 6.2], "rev-vdW-DF2": [6.3, 6.2, 6.1], "optB88-vdW": [6.2, 6.2, 6.1], "spread": [0.1, 0.0, 0.1]}}}, "co_reactant_on_what_the_precursor_leaves_at_250_C": {"Al₂O₃": {"the_fragment": "It's the product of O–H* + MoO₂(acac)₂ → O–MoO₂(acac)* + Hacac. The fragment is taken as given. By r²SCAN+rVV10 at 250 °C and 10 Pa it forms at 10^1.2 s⁻¹ for each site. That first reaction has doubts of its own. An atom that is called the face's may be the fragment's.", "cell": "2.22 nm², 238 atoms before the gas, 1×1 k-points and 540 eV", "doubts": ["Some of these results are doubtful; see the notes after them."], "whole_molecule": {"held_by": "no bond or hydrogen bond, going by distances", "shortest_distances_Å": {"its H to the face's Al": 3.09}, "bader_charge_of_the_bound_molecule_e": 0.0, "binding_energy_eV": {"r²SCAN+rVV10": -0.12, "rev-vdW-DF2": -0.11, "optB88-vdW": -0.14, "HSE06-D3(BJ)": -0.13, "ωB97M-V": -0.14, "spread": "0.03 eV (25%)"}, "vibrations": "calculated", "desorption": {"log10_rate_constant_per_second": {"r²SCAN+rVV10": ["at once", "at once", "at once"], "rev-vdW-DF2": ["at once", "at once", "at once"], "optB88-vdW": [12.7, 12.8, 12.9], "HSE06-D3(BJ)": [12.8, 12.9, 13.0], "ωB97M-V": [12.8, 12.9, 13.0]}}}, "fastest_reaction_by_r²SCAN+rVV10_at_250_C": {"equation": "MoO₂(acac)* + H₂ → MoHO₂* + Hacac", "doubts": ["Its top is the highest structure on the lowest way through all that DFT's search calculated, and may be no true saddle.", "Some of these results are doubtful; see the notes after them."], "sort": "transfer of its hydrogen to the fragment's acac", "lengths_at_its_top_Å": {"H–H, parting": 0.98, "H–O, forming": 1.22, "Mo–H, forming": 1.88}, "barrier_eV": {"r²SCAN+rVV10": 1.19, "rev-vdW-DF2": 1.18, "optB88-vdW": 1.3, "HSE06-D3(BJ)": 1.25, "ωB97M-V": 1.4, "spread": "0.22 eV (18%)"}, "top_eV": {"r²SCAN+rVV10": 1.07, "rev-vdW-DF2": 1.07, "optB88-vdW": 1.15, "HSE06-D3(BJ)": 1.11, "ωB97M-V": 1.26, "spread": "0.19 eV (18%)"}, "reaction_energy_with_the_by_product_in_the_gas_eV": {"r²SCAN+rVV10": 1.79, "rev-vdW-DF2": 1.56, "optB88-vdW": 1.83, "HSE06-D3(BJ)": 1.53, "ωB97M-V": 1.61, "spread": "0.30 eV (17%)"}, "desorption_barrier_of_the_by_product_eV": {"r²SCAN+rVV10": 1.0, "rev-vdW-DF2": 0.8, "optB88-vdW": 1.03, "HSE06-D3(BJ)": 0.97, "ωB97M-V": 0.99, "spread": "0.23 eV (23%)"}, "vibrations": "calculated", "log10_prefactor_per_second_at_250_C": 10.7, "notes_on_the_results": {"doubts": ["An approximate top stands in for its transition state, so its rate is rough."]}}, "log10_rate_of_the_fastest_reaction_per_site_per_second": {"r²SCAN+rVV10": [-12.0, -7.9, -5.7], "rev-vdW-DF2": [-9.9, -7.3, -5.6], "optB88-vdW": [-12.5, -8.5, -6.3], "HSE06-D3(BJ)": [-10.3, -7.7, -5.9], "ωB97M-V": [-12.1, -9.1, -7.1], "spread": [2.6, 1.8, 1.5]}, "other_reactions": [{"equation": "MoO₂(acac)* + H₂ → MoHO(OH)(acac)*", "doubts": ["Some of these results are doubtful; see the notes after them."], "r²SCAN+rVV10": {"top_eV": 1.51, "reaction_energy_eV": 0.42}, "notes_on_the_results": {"doubts": ["At 250 °C its product mostly falls back.", "Its reaction energy is that of a lower form of the product, to which no way was calculated."]}}], "notes_on_the_results": {"doubts": ["D3's coefficients for Mo switch near these structures, by a step of about 0.08 eV for each such atom, so HSE06-D3(BJ)'s values are less sure."]}}}, "run_times": {"about": "Measured hours of all the calculations that this pair draws on, most of which other records share. A card is a GPU.", "programs": ["dft", "dft", "PET-MAD-S 1.6.0", "dft-python", "simple-dftd3 1.7"], "r²SCAN+rVV10": {"core_hours": 1795.13}, "rev-vdW-DF2": {"core_hours": 104.53}, "optB88-vdW": {"core_hours": 112.26}, "HSE06-D3(BJ)": {"core_hours": 95.96, "card_hours": 0.01}, "ωB97M-V": {"core_hours": 454.38, "card_hours": 0.02}, "searches, and other runs": {"core_hours": 995.26, "card_hours": 0.36}}}